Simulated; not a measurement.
{"subject": "A step of wet etching: the Si–O bond of Si(OSiH₃)₂(NH₂)–OSiH₃, attacked in water by water, helped by H₃PO₄, with 3 further water molecules", "context": "The cluster is a free molecule that stands for one site of silicon oxynitride, with no lattice to hold it. The etchant is met in hot phosphoric acid. Clusters and etchants are crossed systematically, so this needn't be a workable etch, and one step's rate isn't a film's etch rate.", "cluster_smiles": "N[Si:1](O[SiH3])(O[SiH3])[O:2][SiH3]", "etchant_smiles": "[OH2:3].OP(O)(O)=O", "numbered_atoms": "1 is the centre, 2 leaves it, and 3 or an atom like it attacks. Protons on N, O, S and halogens are free to move, so the names are of the starting forms.", "total_charge": 0, "method": {"search": "A learned potential (OrbMol-v2), with a correction for the solvent that we fitted to DFT, searched at random for the complexes, intermediates and saddles, with protons passing directly or by way of the other molecules. It kept only paths on which the named etchant breaks the named bond, though a water may bind the centre too, and which leave the cluster's other bonds whole. So an attack by another of the molecules, on another bond or on a capping group may be faster. Most of that search ran on a quicker network that we taught to copy the potential, which then refined the lowest. All structures are closed shells, so no path by way of radicals, or of the solid's own electrons and holes, was searched.", "structures_and_vibrations": "B3LYP-D4 in PySCF, in a C-PCM continuum of water with SMD's radii (but at least 2 Å for metals), then converged the lowest candidates, followed each saddle downhill to both its ends by relaxations in short steps, and gave the vibrations, by differences of its forces. Its basis is def2-SVP on H to F, and def2-TZVP on heavier atoms without the main groups' f functions, with diffuse functions on N, chalcogens and halogens. Every structure, vibration and energy here is from DFT or beyond. ", "energies": "Final energies are single points by PySCF, in the def2-TZVPD basis with density fitting, in SMD's continuum of water at 25 °C, with SMD18's radii for Br and I and at least 2 Å for each metal. Elements past Kr have def2's scalar-relativistic core potentials, and there is no other relativity, no spin–orbit coupling and no counterpoise correction. The second continuum is C-PCM, with 1.2 times the van der Waals radii (1.32 Å for H, and at least 2.4 Å for metals) and no surface tensions. The values in a vacuum are on the same structures. There most ions with two or more negative charges don't bind their last electrons, which only the basis holds in. CCSD(T) is a composite estimate of its basis limit in a vacuum, with ωB97M-V's solvation energy added: Hartree–Fock in quadruple zeta, MP2's correlation extrapolated from triple and quadruple zeta (both by PySCF), and Psi4's DLPNO-CCSD(T) less its local MP2 in triple zeta, with its normal cut-offs, but for a tight one on pairs and looser ones on triples. The bases are jun-cc-pV(n+d)Z for H, B to F and Al to Cl, cc-pwCVnZ for the d block, and aug-cc-pwCVnZ less its highest diffuse shell for the heavier p block, with core potentials from Cu on. The d block's outer cores and the heavier p block's d shells are correlated, and other cores are frozen. On 14 small reactions of ours, the local approximation was 0.014 eV (0.6% of their mean size) from canonical CCSD(T) on average, and at most 0.04 eV (3%), and bound every complex a little too weakly.", "charges_and_bond_orders": "Charges, Wiberg's bond orders (both in intrinsic atomic orbitals) and frontier levels are ωB97M-V's in SMD. Atoms are numbered by their lines in that point's own structure, and angles are in degrees.", "free_energies": "A free energy adds to each method's energy the zero-point and thermal terms of a rigid rotor and harmonic oscillator, with Grimme's free-rotor entropy for soft modes, at 1 mol/L. Each state is the lowest arrangement that was found for it, with no symmetry number or entropy of conformers, so values are for one bond. Changes of conformer and of hydrogen bonds, the moves of protons away from an intermediate's centre or within the reactants' and products' complexes, and a metal's uptake of water are all taken to be fast.", "barriers_and_rates": "The barrier is the largest rise in free energy along the path, from the separate reactants, their complex, or any intermediate that is reached before that rise's top. B3LYP-D4, with estimated thermal terms, judges which minima off the path are so reached. But where such a minimum seemed deep enough to raise the barrier, and its way in lay within about 30 kJ/mol of that top, ωB97M-V at 25 °C settles it for all methods. Every method's barrier is along the path that is lowest by ωB97M-V, which needn't be its own lowest. Rates are Eyring's, with no tunnelling or recrossing. The continuum is that of pure water at 25 °C at every temperature, which is a rough stand-in for a hot or concentrated bath, and its own entropy is counted in the energy. Bringing molecules together costs a gas's entropy here, so a barrier from the separate reactants probably grows too fast with temperature, by roughly 15 kJ/mol in 100 K, and these rates give no reliable activation energy."}, "known_errors": "These calculations missed their check against measurements, in every method. On 31 measured rates of molecules in water, ωB97M-V's barriers are 13 kJ/mol (17%) off on average, which is over a hundredfold in rate. It orders 49 of 53 clearly different pairs of molecules' rates rightly, but its differences are about as far off as the measured ones are large. Against 19 etch rates of Si, Ge and their compounds, each taken as one site's barrier, it's 27 kJ/mol (30%) off, and orders only 16 of 21 clear pairs rightly, so it doesn't predict selectivities. Its 22 activation energies are 30 kJ/mol (51%) too low on average. No molecule tested an oxidation, fluoride's attack on Si, or any bond of Si or Ge but Si–O, and nothing tested HfO₂, ZrO₂, a low-k film or any III–V compound but AlN. For Si–O bonds, ωB97M-V's barriers are 13 kJ/mol (19%) too high on average for four methylsiloxanes with H₃O⁺ and OH⁻, but 30 (30%) too low against six etch rates of silica. Water's own path also runs in such a bath, so a barrier above water's doesn't mean that this etchant slows the step. In our own tests, three new searches in place of the one, with an earlier and less thorough way of following them up, moved 102 barriers by 4 kJ/mol (6%) on average, 13 of them by over 10, and by at most 26. Converging and vibrating the structures again in a triple-zeta basis on every atom moved 21 smaller cases' barriers by 1.2 kJ/mol (1.4%) on average, and by at most 4. The forces leave out the grid's response. Adding it, on a finer grid, moved 34 structures' free energies by 0.3 kJ/mol on average (0.4% of a typical barrier), and by at most 3.", "separate_reactants": {"about": "The zero of every level is the cluster alone at 1 mol/L, and the etchant together with its waters at 1 mol/L, each in the continuum.", "cluster": {"centre": "Si2", "centre's_charge": 1.9, "centre's_neighbours": [{"atoms": "Si2–O7", "group": "O(Si), which leaves", "length_ang": 1.636, "bond_order": 0.7, "charge": -1.02, "hydrogen_bonds_accepted": 0}, {"atoms": "Si2–N1", "group": "NH₂", "length_ang": 1.692, "bond_order": 0.84, "charge": -1.06, "hydrogen_bonds_accepted": 0, "angle_from_the_leaving_atom": 115}, {"atoms": "Si2–O3", "group": "O(Si)", "length_ang": 1.628, "bond_order": 0.72, "charge": -1.01, "hydrogen_bonds_accepted": 0, "angle_from_the_leaving_atom": 108}, {"atoms": "Si2–O5", "group": "O(Si)", "length_ang": 1.629, "bond_order": 0.72, "charge": -1.01, "hydrogen_bonds_accepted": 0, "angle_from_the_leaving_atom": 108}], "highest_filled_eV": -10.132, "lowest_empty_eV": 0.751}, "etchant_with_its_waters": {"molecules": "H₃PO₄ + 4 H₂O", "highest_filled_eV": -11.133}}, "mechanism": "associative: the centre takes a new group, and the bond breaks afterwards", "lowest_path_found": [{"point": "the reactants' complex", "molecules": "Si₄H₁₂NO₃⁺ + H₂PO₄⁻ + 4 H₂O", "free_energy_at_25_C_kJ_per_mol": {"ωB97M-V": 22.2, "PBE0-D3(BJ)": 15.6, "r²SCAN-D4": 16.2, "LC-ωPBE-D3(BJ)": 16.7, "ωB97M-V in C-PCM": 32.0}, "energy_without_thermal_terms_by_ωB97M-V_kJ_per_mol": -49.2, "centre": "Si2", "centre's_charge": 1.95, "centre's_neighbours": [{"atoms": "Si2–O7", "group": "O(Si), which leaves", "length_ang": 1.594, "bond_order": 0.78, "charge": -1.0, "hydrogen_bonds_accepted": 0}, {"atoms": "Si2–N1", "group": "NH₃", "length_ang": 1.798, "bond_order": 0.58, "charge": -0.82, "hydrogen_bonds_accepted": 0, "angle_from_the_leaving_atom": 105}, {"atoms": "Si2–O3", "group": "O(Si)", "length_ang": 1.602, "bond_order": 0.78, "charge": -1.0, "hydrogen_bonds_accepted": 0, "angle_from_the_leaving_atom": 114}, {"atoms": "Si2–O5", "group": "O(Si)", "length_ang": 1.598, "bond_order": 0.78, "charge": -1.0, "hydrogen_bonds_accepted": 0, "angle_from_the_leaving_atom": 113}]}, {"point": "saddle 1", "what": "Between the two ends of its descents, Si2–O15 forms.", "unstable_mode_per_cm": "119i", "that_mode_mostly_changes": ["Si2–O15"], "free_energy_at_25_C_kJ_per_mol": {"ωB97M-V": 30.6, "PBE0-D3(BJ)": 33.3, "r²SCAN-D4": 28.7, "LC-ωPBE-D3(BJ)": 27.8, "ωB97M-V in C-PCM": 39.5}, "energy_without_thermal_terms_by_ωB97M-V_kJ_per_mol": -49.4, "centre": "Si2", "centre's_charge": 1.89, "centre's_neighbours": [{"atoms": "Si2–O7", "group": "O(Si), which leaves", "length_ang": 1.61, "bond_order": 0.75, "charge": -1.0, "hydrogen_bonds_accepted": 0}, {"atoms": "Si2–N1", "group": "NH₃", "length_ang": 1.859, "bond_order": 0.51, "charge": -0.78, "hydrogen_bonds_accepted": 0, "angle_from_the_leaving_atom": 94}, {"atoms": "Si2–O3", "group": "O(Si)", "length_ang": 1.615, "bond_order": 0.74, "charge": -1.01, "hydrogen_bonds_accepted": 0, "angle_from_the_leaving_atom": 121}, {"atoms": "Si2–O5", "group": "O(Si)", "length_ang": 1.615, "bond_order": 0.75, "charge": -1.0, "hydrogen_bonds_accepted": 0, "angle_from_the_leaving_atom": 118}, {"atoms": "Si2–O15", "group": "OH₂", "length_ang": 2.264, "bond_order": 0.22, "charge": -0.72, "hydrogen_bonds_accepted": 0, "angle_from_the_leaving_atom": 85}]}, {"point": "intermediate 1", "what": "an adduct", "molecules": "Si₄H₁₄NO₄⁺ + H₂PO₄⁻ + 3 H₂O", "free_energy_at_25_C_kJ_per_mol": {"ωB97M-V": 12.9, "PBE0-D3(BJ)": 14.9, "r²SCAN-D4": 9.8, "LC-ωPBE-D3(BJ)": 6.9, "ωB97M-V in C-PCM": 20.7}, "energy_without_thermal_terms_by_ωB97M-V_kJ_per_mol": -63.8, "centre": "Si2", "centre's_charge": 1.87, "centre's_neighbours": [{"atoms": "Si2–O7", "group": "O(Si), which leaves", "length_ang": 1.632, "bond_order": 0.71, "charge": -1.01, "hydrogen_bonds_accepted": 0}, {"atoms": "Si2–N1", "group": "NH₃", "length_ang": 1.923, "bond_order": 0.46, "charge": -0.77, "hydrogen_bonds_accepted": 0, "angle_from_the_leaving_atom": 91}, {"atoms": "Si2–O3", "group": "O(Si)", "length_ang": 1.635, "bond_order": 0.71, "charge": -1.01, "hydrogen_bonds_accepted": 0, "angle_from_the_leaving_atom": 121}, {"atoms": "Si2–O5", "group": "O(Si)", "length_ang": 1.642, "bond_order": 0.7, "charge": -1.02, "hydrogen_bonds_accepted": 0, "angle_from_the_leaving_atom": 119}, {"atoms": "Si2–O15", "group": "OH₂", "length_ang": 1.887, "bond_order": 0.42, "charge": -0.71, "hydrogen_bonds_accepted": 0, "angle_from_the_leaving_atom": 89}]}, {"point": "saddle 2", "what": "Between the two ends of its descents, H37 moves from O16 to O9.", "unstable_mode_per_cm": "620i", "that_mode_mostly_changes": ["O16–H37", "O9–H37"], "free_energy_at_25_C_kJ_per_mol": {"ωB97M-V": 27.3, "PBE0-D3(BJ)": 21.1, "r²SCAN-D4": 14.5, "LC-ωPBE-D3(BJ)": 19.5, "ωB97M-V in C-PCM": 32.7}, "energy_without_thermal_terms_by_ωB97M-V_kJ_per_mol": -52.7, "centre": "Si2", "centre's_charge": 1.86, "centre's_neighbours": [{"atoms": "Si2–O7", "group": "O(Si), which leaves", "length_ang": 1.653, "bond_order": 0.7, "charge": -1.01, "hydrogen_bonds_accepted": 0}, {"atoms": "Si2–N1", "group": "NH₃", "length_ang": 1.973, "bond_order": 0.43, "charge": -0.76, "hydrogen_bonds_accepted": 0, "angle_from_the_leaving_atom": 87}, {"atoms": "Si2–O3", "group": "O(Si)", "length_ang": 1.643, "bond_order": 0.71, "charge": -1.01, "hydrogen_bonds_accepted": 0, "angle_from_the_leaving_atom": 121}, {"atoms": "Si2–O5", "group": "O(Si)", "length_ang": 1.675, "bond_order": 0.65, "charge": -1.01, "hydrogen_bonds_accepted": 1, "angle_from_the_leaving_atom": 120}, {"atoms": "Si2–O16", "group": "OH", "length_ang": 1.78, "bond_order": 0.52, "charge": -0.79, "hydrogen_bonds_accepted": 1, "angle_from_the_leaving_atom": 93}], "other_changing_bonds": [{"atoms": "O9–H37", "length_ang": 1.202, "bond_order": 0.43}, {"atoms": "O16–H37", "length_ang": 1.212, "bond_order": 0.41}]}, {"point": "intermediate 2", "what": "an adduct", "molecules": "Si₄H₁₃NO₄ + H₃PO₄ + 3 H₂O", "free_energy_at_25_C_kJ_per_mol": {"ωB97M-V": -0.1, "PBE0-D3(BJ)": -2.7, "r²SCAN-D4": -8.0, "LC-ωPBE-D3(BJ)": -4.9, "ωB97M-V in C-PCM": 3.7}, "energy_without_thermal_terms_by_ωB97M-V_kJ_per_mol": -82.8, "centre": "Si2", "centre's_charge": 1.85, "centre's_neighbours": [{"atoms": "Si2–O7", "group": "O(Si), which leaves", "length_ang": 1.751, "bond_order": 0.56, "charge": -1.0, "hydrogen_bonds_accepted": 1}, {"atoms": "Si2–N1", "group": "NH₃", "length_ang": 1.993, "bond_order": 0.42, "charge": -0.75, "hydrogen_bonds_accepted": 0, "angle_from_the_leaving_atom": 177}, {"atoms": "Si2–O3", "group": "O(Si)", "length_ang": 1.66, "bond_order": 0.68, "charge": -1.02, "hydrogen_bonds_accepted": 0, "angle_from_the_leaving_atom": 94}, {"atoms": "Si2–O5", "group": "O(Si)", "length_ang": 1.655, "bond_order": 0.67, "charge": -1.01, "hydrogen_bonds_accepted": 0, "angle_from_the_leaving_atom": 94}, {"atoms": "Si2–O16", "group": "OH", "length_ang": 1.67, "bond_order": 0.7, "charge": -0.86, "hydrogen_bonds_accepted": 1, "angle_from_the_leaving_atom": 94}]}, {"point": "saddle 3", "what": "Between the two ends of its descents, Si2–O7 breaks and H36 moves from O14 to O7.", "unstable_mode_per_cm": "141i", "that_mode_mostly_changes": ["Si2–O7"], "free_energy_at_25_C_kJ_per_mol": {"ωB97M-V": 27.6, "PBE0-D3(BJ)": 25.9, "r²SCAN-D4": 20.4, "LC-ωPBE-D3(BJ)": 23.8, "ωB97M-V in C-PCM": 30.4}, "energy_without_thermal_terms_by_ωB97M-V_kJ_per_mol": -49.2, "centre": "Si2", "centre's_charge": 1.9, "centre's_neighbours": [{"atoms": "Si2–O7", "group": "OH(Si), which leaves", "length_ang": 2.343, "bond_order": 0.19, "charge": -0.88, "hydrogen_bonds_accepted": 0}, {"atoms": "Si2–N1", "group": "NH₃", "length_ang": 1.877, "bond_order": 0.5, "charge": -0.77, "hydrogen_bonds_accepted": 0, "angle_from_the_leaving_atom": 178}, {"atoms": "Si2–O3", "group": "O(Si)", "length_ang": 1.609, "bond_order": 0.75, "charge": -1.01, "hydrogen_bonds_accepted": 0, "angle_from_the_leaving_atom": 83}, {"atoms": "Si2–O5", "group": "O(Si)", "length_ang": 1.62, "bond_order": 0.73, "charge": -1.01, "hydrogen_bonds_accepted": 0, "angle_from_the_leaving_atom": 82}, {"atoms": "Si2–O16", "group": "OH", "length_ang": 1.607, "bond_order": 0.84, "charge": -0.92, "hydrogen_bonds_accepted": 0, "angle_from_the_leaving_atom": 86}], "other_changing_bonds": [{"atoms": "O14–H36", "length_ang": 1.549, "bond_order": 0.16}]}, {"point": "the products' complex", "molecules": "Si₃H₁₀NO₃⁺ + H₂PO₄⁻ + SiH₄O + 3 H₂O", "free_energy_at_25_C_kJ_per_mol": {"ωB97M-V": 10.9, "PBE0-D3(BJ)": 2.2, "r²SCAN-D4": 4.1, "LC-ωPBE-D3(BJ)": 4.4, "ωB97M-V in C-PCM": 18.8}, "energy_without_thermal_terms_by_ωB97M-V_kJ_per_mol": -58.5, "centre": "Si2", "centre's_charge": 1.94, "centre's_neighbours": [{"atoms": "Si2–O7", "group": "OH(Si), which leaves", "length_ang": 3.736, "bond_order": 0, "charge": -0.92, "hydrogen_bonds_accepted": 1}, {"atoms": "Si2–N1", "group": "NH₃", "length_ang": 1.806, "bond_order": 0.56, "charge": -0.81, "hydrogen_bonds_accepted": 0}, {"atoms": "Si2–O3", "group": "O(Si)", "length_ang": 1.601, "bond_order": 0.78, "charge": -1.0, "hydrogen_bonds_accepted": 0}, {"atoms": "Si2–O5", "group": "O(Si)", "length_ang": 1.606, "bond_order": 0.76, "charge": -1.01, "hydrogen_bonds_accepted": 0}, {"atoms": "Si2–O16", "group": "OH", "length_ang": 1.607, "bond_order": 0.83, "charge": -0.92, "hydrogen_bonds_accepted": 0}]}], "barrier": {"at_25_C_kJ_per_mol": {"ωB97M-V": 30.6, "PBE0-D3(BJ)": 33.3, "r²SCAN-D4": 28.7, "LC-ωPBE-D3(BJ)": 28.7, "ωB97M-V in C-PCM": 39.5}, "range_over_the_methods_kJ_per_mol": 10.8, "that_range_as_percent_of_ωB97M-V's_barrier": 35, "by_ωB97M-V_it_runs": "from the separate reactants to saddle 1", "its_parts_by_ωB97M-V_kJ_per_mol": {"energy_in_a_vacuum": -53.6, "the_continuum": 4.2, "zero_point_energy": 19.0, "thermal_enthalpy": -2.1, "minus_T_times_entropy": 63.1}, "the_same_rise_by_the_structures'_B3LYP-D4_kJ_per_mol": 26.5}, "rates": [{"celsius": 25, "barrier_by_ωB97M-V_kJ_per_mol": 30.6, "log10_of_the_rate_per_second_with_1_mol_per_L_of_etchant": {"ωB97M-V": 7.4, "PBE0-D3(BJ)": 7.0, "r²SCAN-D4": 7.8, "LC-ωPBE-D3(BJ)": 7.8, "ωB97M-V in C-PCM": 5.9}, "log10_of_the_dilute_rate_constant_from_the_separate_reactants_by_ωB97M-V_L_per_mol_s": 7.4}, {"celsius": 80, "barrier_by_ωB97M-V_kJ_per_mol": 42.5, "log10_of_the_rate_per_second_with_1_mol_per_L_of_etchant": {"ωB97M-V": 6.6, "PBE0-D3(BJ)": 6.2, "r²SCAN-D4": 6.9, "LC-ωPBE-D3(BJ)": 7.0, "ωB97M-V in C-PCM": 5.3}}, {"celsius": 160, "barrier_by_ωB97M-V_kJ_per_mol": 59.8, "log10_of_the_rate_per_second_with_1_mol_per_L_of_etchant": {"ωB97M-V": 5.7, "PBE0-D3(BJ)": 5.4, "r²SCAN-D4": 6.0, "LC-ωPBE-D3(BJ)": 6.1, "ωB97M-V in C-PCM": 4.7}}], "other_minima": [{"point": "intermediate 3", "what": "an adduct", "molecules": "Si₄H₁₄PNO₇ + 4 H₂O", "free_energy_at_25_C_kJ_per_mol": {"ωB97M-V": -16.4, "PBE0-D3(BJ)": -16.6, "r²SCAN-D4": -18.0, "LC-ωPBE-D3(BJ)": -22.6, "ωB97M-V in C-PCM": -9.0}, "energy_without_thermal_terms_by_ωB97M-V_kJ_per_mol": -95.4, "centre": "Si2", "centre's_charge": 1.86, "centre's_neighbours": [{"atoms": "Si2–O7", "group": "O(Si), which leaves", "length_ang": 1.637, "bond_order": 0.71, "charge": -1.01, "hydrogen_bonds_accepted": 0}, {"atoms": "Si2–N1", "group": "NH₃", "length_ang": 1.973, "bond_order": 0.42, "charge": -0.76, "hydrogen_bonds_accepted": 0, "angle_from_the_leaving_atom": 87}, {"atoms": "Si2–O3", "group": "O(Si)", "length_ang": 1.652, "bond_order": 0.7, "charge": -1.01, "hydrogen_bonds_accepted": 0, "angle_from_the_leaving_atom": 123}, {"atoms": "Si2–O5", "group": "O(Si)", "length_ang": 1.664, "bond_order": 0.66, "charge": -1.0, "hydrogen_bonds_accepted": 1, "angle_from_the_leaving_atom": 116}, {"atoms": "Si2–O14", "group": "O(P)", "length_ang": 1.78, "bond_order": 0.51, "charge": -0.97, "hydrogen_bonds_accepted": 0, "angle_from_the_leaving_atom": 95}], "imaginary_modes_counted_as_real_per_cm": ["40i"]}], "ways_into_side_wells": [{"from": "the reactants' complex", "to": "intermediate 3", "point": "held point 1", "what": "No lower saddle was found for this part, in which Si2–O14 forms. In its place this is the structure relaxed with Si2–O14 held apart, from which DFT falls to the bonded side when it's let go.", "force_left_on_that_bond_eV_per_ang": 0.13, "free_energy_at_25_C_kJ_per_mol": {"ωB97M-V": 34.3, "PBE0-D3(BJ)": 37.8, "r²SCAN-D4": 34.5, "LC-ωPBE-D3(BJ)": 31.7, "ωB97M-V in C-PCM": 49.3}, "energy_without_thermal_terms_by_ωB97M-V_kJ_per_mol": -36.4, "centre": "Si2", "centre's_charge": 1.94, "centre's_neighbours": [{"atoms": "Si2–O7", "group": "O(Si), which leaves", "length_ang": 1.591, "bond_order": 0.79, "charge": -1.0, "hydrogen_bonds_accepted": 0}, {"atoms": "Si2–N1", "group": "NH₃", "length_ang": 1.815, "bond_order": 0.56, "charge": -0.8, "hydrogen_bonds_accepted": 0, "angle_from_the_leaving_atom": 102}, {"atoms": "Si2–O3", "group": "O(Si)", "length_ang": 1.603, "bond_order": 0.78, "charge": -1.0, "hydrogen_bonds_accepted": 0, "angle_from_the_leaving_atom": 114}, {"atoms": "Si2–O5", "group": "O(Si)", "length_ang": 1.601, "bond_order": 0.78, "charge": -1.0, "hydrogen_bonds_accepted": 0, "angle_from_the_leaving_atom": 116}, {"atoms": "Si2–O14", "group": "O(P)", "length_ang": 3.366, "bond_order": 0, "charge": -1.1, "hydrogen_bonds_accepted": 0, "angle_from_the_leaving_atom": 81}]}, {"from": "the reactants' complex", "to": "an adduct", "point": "saddle 4", "what": "Between the two ends of its descents, Si2–O13 forms.", "unstable_mode_per_cm": "76i", "that_mode_mostly_changes": ["Si2–O13"], "free_energy_at_25_C_kJ_per_mol": {"ωB97M-V": 39.6, "PBE0-D3(BJ)": 41.8, "r²SCAN-D4": 36.3, "LC-ωPBE-D3(BJ)": 35.0, "ωB97M-V in C-PCM": 51.3}, "energy_without_thermal_terms_by_ωB97M-V_kJ_per_mol": -40.3, "centre": "Si2", "centre's_charge": 1.9, "centre's_neighbours": [{"atoms": "Si2–O7", "group": "O(Si), which leaves", "length_ang": 1.617, "bond_order": 0.75, "charge": -1.01, "hydrogen_bonds_accepted": 0}, {"atoms": "Si2–N1", "group": "NH₃", "length_ang": 1.886, "bond_order": 0.49, "charge": -0.77, "hydrogen_bonds_accepted": 0, "angle_from_the_leaving_atom": 94}, {"atoms": "Si2–O3", "group": "O(Si)", "length_ang": 1.607, "bond_order": 0.75, "charge": -1.01, "hydrogen_bonds_accepted": 0, "angle_from_the_leaving_atom": 118}, {"atoms": "Si2–O5", "group": "O(Si)", "length_ang": 1.612, "bond_order": 0.75, "charge": -1.0, "hydrogen_bonds_accepted": 0, "angle_from_the_leaving_atom": 120}, {"atoms": "Si2–O13", "group": "OH(P)", "length_ang": 2.217, "bond_order": 0.22, "charge": -0.82, "hydrogen_bonds_accepted": 0, "angle_from_the_leaving_atom": 83}]}, {"from": "an adduct", "to": "intermediate 3", "point": "saddle 5", "what": "Between the two ends of its descents, H31 moves from O17 to O10, H34 moves from O13 to O15 and H38 moves from O15 to O17.", "unstable_mode_per_cm": "445i", "that_mode_mostly_changes": ["O15–H34", "O13–H34"], "free_energy_at_25_C_kJ_per_mol": {"ωB97M-V": 35.2, "PBE0-D3(BJ)": 32.1, "r²SCAN-D4": 24.7, "LC-ωPBE-D3(BJ)": 26.1, "ωB97M-V in C-PCM": 48.4}, "energy_without_thermal_terms_by_ωB97M-V_kJ_per_mol": -38.1, "centre": "Si2", "centre's_charge": 1.88, "centre's_neighbours": [{"atoms": "Si2–O7", "group": "O(Si), which leaves", "length_ang": 1.638, "bond_order": 0.71, "charge": -1.01, "hydrogen_bonds_accepted": 0}, {"atoms": "Si2–N1", "group": "NH₃", "length_ang": 1.943, "bond_order": 0.45, "charge": -0.76, "hydrogen_bonds_accepted": 0, "angle_from_the_leaving_atom": 89}, {"atoms": "Si2–O3", "group": "O(Si)", "length_ang": 1.624, "bond_order": 0.72, "charge": -1.01, "hydrogen_bonds_accepted": 0, "angle_from_the_leaving_atom": 118}, {"atoms": "Si2–O5", "group": "O(Si)", "length_ang": 1.633, "bond_order": 0.72, "charge": -1.01, "hydrogen_bonds_accepted": 0, "angle_from_the_leaving_atom": 120}, {"atoms": "Si2–O13", "group": "OH(P)", "length_ang": 1.919, "bond_order": 0.39, "charge": -0.85, "hydrogen_bonds_accepted": 0, "angle_from_the_leaving_atom": 88}], "other_changing_bonds": [{"atoms": "O13–H34", "length_ang": 1.155, "bond_order": 0.47}, {"atoms": "O15–H34", "length_ang": 1.271, "bond_order": 0.36}, {"atoms": "O17–H38", "length_ang": 1.627, "bond_order": 0.15}]}, {"from": "intermediate 1", "to": "an adduct", "point": "saddle 6", "what": "Between the two ends of its descents, Si2–O14 forms.", "unstable_mode_per_cm": "54i", "that_mode_mostly_changes": ["Si2–O14"], "free_energy_at_25_C_kJ_per_mol": {"ωB97M-V": 37.7, "PBE0-D3(BJ)": 42.3, "r²SCAN-D4": 34.1, "LC-ωPBE-D3(BJ)": 33.7, "ωB97M-V in C-PCM": 43.9}, "energy_without_thermal_terms_by_ωB97M-V_kJ_per_mol": -51.5, "centre": "Si2", "centre's_charge": 1.83, "centre's_neighbours": [{"atoms": "Si2–O7", "group": "O(Si), which leaves", "length_ang": 1.668, "bond_order": 0.67, "charge": -1.01, "hydrogen_bonds_accepted": 0}, {"atoms": "Si2–N1", "group": "NH₃", "length_ang": 1.918, "bond_order": 0.48, "charge": -0.75, "hydrogen_bonds_accepted": 0, "angle_from_the_leaving_atom": 89}, {"atoms": "Si2–O3", "group": "O(Si)", "length_ang": 1.658, "bond_order": 0.67, "charge": -1.02, "hydrogen_bonds_accepted": 0, "angle_from_the_leaving_atom": 102}, {"atoms": "Si2–O5", "group": "O(Si)", "length_ang": 1.689, "bond_order": 0.64, "charge": -1.0, "hydrogen_bonds_accepted": 1, "angle_from_the_leaving_atom": 154}, {"atoms": "Si2–O9", "group": "OH₂", "length_ang": 1.85, "bond_order": 0.46, "charge": -0.7, "hydrogen_bonds_accepted": 0, "angle_from_the_leaving_atom": 91}, {"atoms": "Si2–O14", "group": "O(P)", "length_ang": 2.585, "bond_order": 0.12, "charge": -1.01, "hydrogen_bonds_accepted": 1, "angle_from_the_leaving_atom": 75}]}, {"from": "an adduct", "to": "intermediate 3", "point": "saddle 7", "what": "Between the two ends of its descents, Si2–O16 breaks.", "unstable_mode_per_cm": "68i", "that_mode_mostly_changes": ["Si2–O16"], "free_energy_at_25_C_kJ_per_mol": {"ωB97M-V": 13.5, "PBE0-D3(BJ)": 19.5, "r²SCAN-D4": 11.8, "LC-ωPBE-D3(BJ)": 11.3, "ωB97M-V in C-PCM": 16.4}, "energy_without_thermal_terms_by_ωB97M-V_kJ_per_mol": -73.0, "centre": "Si2", "centre's_charge": 1.83, "centre's_neighbours": [{"atoms": "Si2–O7", "group": "O(Si), which leaves", "length_ang": 1.662, "bond_order": 0.67, "charge": -1.01, "hydrogen_bonds_accepted": 0}, {"atoms": "Si2–N1", "group": "NH₃", "length_ang": 1.945, "bond_order": 0.45, "charge": -0.75, "hydrogen_bonds_accepted": 0, "angle_from_the_leaving_atom": 88}, {"atoms": "Si2–O3", "group": "O(Si)", "length_ang": 1.683, "bond_order": 0.62, "charge": -1.0, "hydrogen_bonds_accepted": 1, "angle_from_the_leaving_atom": 100}, {"atoms": "Si2–O5", "group": "O(Si)", "length_ang": 1.687, "bond_order": 0.65, "charge": -1.01, "hydrogen_bonds_accepted": 0, "angle_from_the_leaving_atom": 156}, {"atoms": "Si2–O14", "group": "O(P)", "length_ang": 1.764, "bond_order": 0.53, "charge": -0.96, "hydrogen_bonds_accepted": 0, "angle_from_the_leaving_atom": 92}, {"atoms": "Si2–O16", "group": "OH₂", "length_ang": 2.625, "bond_order": 0.11, "charge": -0.76, "hydrogen_bonds_accepted": 0, "angle_from_the_leaving_atom": 78}]}, {"from": "intermediate 2", "to": "an adduct", "point": "saddle 8", "what": "Between the two ends of its descents, Si2–O14 forms.", "unstable_mode_per_cm": "24i", "that_mode_mostly_changes": ["Si2–O14"], "free_energy_at_25_C_kJ_per_mol": {"ωB97M-V": 32.4, "PBE0-D3(BJ)": 37.7, "r²SCAN-D4": 27.7, "LC-ωPBE-D3(BJ)": 32.1, "ωB97M-V in C-PCM": 36.4}, "energy_without_thermal_terms_by_ωB97M-V_kJ_per_mol": -58.5, "centre": "Si2", "centre's_charge": 1.84, "centre's_neighbours": [{"atoms": "Si2–O7", "group": "O(Si), which leaves", "length_ang": 1.704, "bond_order": 0.63, "charge": -1.0, "hydrogen_bonds_accepted": 1}, {"atoms": "Si2–N1", "group": "NH₃", "length_ang": 1.948, "bond_order": 0.45, "charge": -0.75, "hydrogen_bonds_accepted": 0, "angle_from_the_leaving_atom": 85}, {"atoms": "Si2–O3", "group": "O(Si)", "length_ang": 1.663, "bond_order": 0.66, "charge": -1.02, "hydrogen_bonds_accepted": 0, "angle_from_the_leaving_atom": 106}, {"atoms": "Si2–O5", "group": "O(Si)", "length_ang": 1.683, "bond_order": 0.65, "charge": -1.01, "hydrogen_bonds_accepted": 0, "angle_from_the_leaving_atom": 149}, {"atoms": "Si2–O14", "group": "O(P)", "length_ang": 2.929, "bond_order": 0.05, "charge": -1.04, "hydrogen_bonds_accepted": 0, "angle_from_the_leaving_atom": 77}, {"atoms": "Si2–O16", "group": "OH", "length_ang": 1.741, "bond_order": 0.6, "charge": -0.86, "hydrogen_bonds_accepted": 1, "angle_from_the_leaving_atom": 89}]}, {"from": "an adduct", "to": "an adduct", "point": "saddle 9", "what": "Between the two ends of its descents, H34 moves from O13 to O15 and H37 moves from O15 to O16.", "unstable_mode_per_cm": "678i", "that_mode_mostly_changes": ["O13–H34", "O15–H34"], "free_energy_at_25_C_kJ_per_mol": {"ωB97M-V": 22.2, "PBE0-D3(BJ)": 20.8, "r²SCAN-D4": 7.5, "LC-ωPBE-D3(BJ)": 12.9, "ωB97M-V in C-PCM": 27.6}, "energy_without_thermal_terms_by_ωB97M-V_kJ_per_mol": -58.0, "centre": "Si2", "centre's_charge": 1.78, "centre's_neighbours": [{"atoms": "Si2–O7", "group": "O(Si), which leaves", "length_ang": 1.72, "bond_order": 0.58, "charge": -1.02, "hydrogen_bonds_accepted": 0}, {"atoms": "Si2–N1", "group": "NH₃", "length_ang": 1.969, "bond_order": 0.43, "charge": -0.75, "hydrogen_bonds_accepted": 0, "angle_from_the_leaving_atom": 91}, {"atoms": "Si2–O3", "group": "O(Si)", "length_ang": 1.767, "bond_order": 0.53, "charge": -0.99, "hydrogen_bonds_accepted": 1, "angle_from_the_leaving_atom": 90}, {"atoms": "Si2–O5", "group": "O(Si)", "length_ang": 1.75, "bond_order": 0.56, "charge": -1.02, "hydrogen_bonds_accepted": 0, "angle_from_the_leaving_atom": 179}, {"atoms": "Si2–O14", "group": "O(P)", "length_ang": 1.824, "bond_order": 0.46, "charge": -0.95, "hydrogen_bonds_accepted": 0, "angle_from_the_leaving_atom": 92}, {"atoms": "Si2–O16", "group": "OH", "length_ang": 1.8, "bond_order": 0.52, "charge": -0.83, "hydrogen_bonds_accepted": 1, "angle_from_the_leaving_atom": 89}], "other_changing_bonds": [{"atoms": "O13–H34", "length_ang": 1.232, "bond_order": 0.4}, {"atoms": "O15–H34", "length_ang": 1.183, "bond_order": 0.44}, {"atoms": "O15–H37", "length_ang": 1.062, "bond_order": 0.6}, {"atoms": "O16–H37", "length_ang": 1.433, "bond_order": 0.24}]}], "net_reaction": {"about": "That bond's reaction with the neutral reagent, between separate molecules in the continuum with no explicit water, each at 1 mol/L but for water, which is pure. Against eight measured equilibria, ωB97M-V's net reactions are 28 kJ/mol (109%) too favourable for the four in which HF replaces a borate's OH, and 6 (47%) off on average for the rest.", "smiles": "N[Si](O[SiH3])(O[SiH3])O[SiH3] + O >> N[Si](O)(O[SiH3])O[SiH3] + O[SiH3]", "free_energy_at_25_C_kJ_per_mol": {"ωB97M-V": 5.1, "PBE0-D3(BJ)": 6.7, "r²SCAN-D4": 4.0, "LC-ωPBE-D3(BJ)": 9.1, "CCSD(T)": 6.8, "ωB97M-V in C-PCM": 4.9}, "energy_without_thermal_terms_by_ωB97M-V_kJ_per_mol": 19.2}, "other_saddles_or_held_points": {"about": "These are the structures' own B3LYP-D4 energies, with no thermal terms, above the reactants' complex. None is on the paths above.", "list": [{"between": ["intermediate 2", "an adduct"], "is_a_saddle": true, "energy_kJ_per_mol": 13.8, "changing_bonds_ang": ["O–H 1.16", "O–H 1.24"]}, {"between": ["the products' complex", "an adduct"], "is_a_saddle": true, "energy_kJ_per_mol": 22.2, "changing_bonds_ang": ["Si–O 2.34"]}]}, "starts_in_the_search": 9950, "doubts": ["Some of these results are doubtful; see the notes after them."], "series": ["Si(OSiH₃)₂R–OSiH₃, in which what changes is the group R on the centre", "Si(OSiH₃)₂(NH₂)–OSiH₃ with each etchant"], "structures_ang": {"the separate cluster": ["N -1.859 1.990 -0.010", "Si -0.806 0.667 -0.055", "O -1.361 -0.461 0.980", "Si -1.011 -1.556 2.158", "O -0.791 0.082 -1.576", "Si 0.101 -0.575 -2.793", "O 0.738 1.011 0.362", "Si 2.289 0.527 0.618", "H -1.778 2.722 -0.713", "H -2.137 2.381 0.888", "H 0.381 -1.358 2.633", "H -1.159 -2.925 1.611", "H -1.956 -1.360 3.281", "H -0.279 0.084 -4.063", "H 1.546 -0.365 -2.529", "H -0.181 -2.028 -2.878", "H 2.664 0.830 2.019", "H 2.416 -0.931 0.375", "H 3.183 1.264 -0.306"], "the reactants' complex": ["N 1.420 -0.381 1.616", "Si 0.443 -1.611 0.742", "O 1.039 -3.041 1.149", "Si 1.896 -4.440 0.940", "O -1.055 -1.408 1.261", "Si -2.621 -1.831 1.581", "O 0.618 -1.261 -0.803", "Si 1.059 -1.322 -2.393", "O -2.338 0.482 -1.420", "O 2.248 2.286 -0.814", "P 0.762 2.475 -0.789", "O 0.250 1.991 0.666", "O 0.496 4.055 -0.795", "O -0.064 1.811 -1.855", "O -2.089 4.552 -0.368", "O 3.695 0.270 0.190", "O -2.414 2.045 0.745", "H 0.986 0.560 1.490", "H 1.521 -0.561 2.622", "H 0.973 -5.580 1.134", "H 2.977 -4.476 1.949", "H 2.464 -4.464 -0.427", "H -3.319 -0.625 2.078", "H -3.260 -2.325 0.341", "H -2.627 -2.892 2.614", "H 1.521 -2.700 -2.685", "H -0.113 -1.004 -3.233", "H 2.162 -0.369 -2.633", "H -1.481 0.942 -1.637", "H -2.944 0.720 -2.137", "H 3.184 1.007 -0.244", "H -0.745 1.992 0.774", "H -0.474 4.291 -0.698", "H -2.346 3.698 0.052", "H -2.623 4.608 -1.176", "H -2.930 1.725 1.501", "H 3.916 -0.345 -0.525", "H -2.569 1.408 -0.004", "H 2.381 -0.279 1.191"], "saddle 1": ["N 1.282 -1.416 0.944", "Si -0.041 -1.417 -0.362", "O 0.958 -0.968 -1.549", "Si 1.416 -1.097 -3.126", "O -0.469 -2.971 -0.267", "Si -1.126 -4.300 -0.988", "O -0.963 -0.335 0.395", "Si -2.379 0.223 1.013", "O -0.134 2.639 3.567", "O 2.043 3.744 0.396", "P 1.122 2.431 0.163", "O -0.237 2.739 0.931", "O 1.898 1.326 0.831", "O 0.784 2.302 -1.291", "O -1.556 -1.250 -2.037", "O -1.428 1.371 -2.501", "O 2.199 1.249 3.505", "H 0.940 -1.691 1.871", "H 2.078 -2.022 0.720", "H 1.119 -2.458 -3.627", "H 2.875 -0.849 -3.180", "H 0.711 -0.091 -3.950", "H -0.438 -4.568 -2.272", "H -2.571 -4.076 -1.230", "H -0.941 -5.440 -0.064", "H -3.360 -0.890 1.039", "H -2.909 1.318 0.171", "H -2.142 0.701 2.392", "H 0.707 2.127 3.688", "H -0.840 2.045 3.866", "H 1.688 4.545 -0.024", "H -0.191 2.710 1.936", "H 1.631 -0.435 1.012", "H -2.476 -1.514 -1.880", "H -1.588 -0.275 -2.265", "H -2.182 1.817 -2.089", "H -0.629 1.716 -2.015", "H 2.976 1.767 3.765", "H 2.175 1.293 2.513"], "intermediate 1": ["N -1.860 -1.046 -2.055", "Si -0.416 -1.033 -0.784", "O 0.578 -0.507 -1.969", "Si 2.048 -0.298 -2.661", "O -0.586 -2.644 -0.514", "Si 0.292 -3.985 -0.141", "O -1.230 0.009 0.172", "Si -2.476 0.703 0.964", "O 0.793 1.405 3.577", "O 2.147 3.824 0.390", "P 1.099 2.612 0.152", "O 0.096 2.677 1.384", "O 1.963 1.380 0.241", "O 0.308 2.877 -1.091", "O 1.038 -0.964 0.417", "O -1.705 1.827 -2.608", "O 0.320 -1.274 2.971", "H -1.991 -0.075 -2.393", "H -1.659 -1.634 -2.869", "H 2.234 1.128 -3.010", "H 2.089 -1.108 -3.904", "H 3.140 -0.747 -1.766", "H 1.566 -3.992 -0.899", "H -0.518 -5.167 -0.516", "H 0.583 -4.031 1.312", "H -3.691 -0.135 0.785", "H -2.749 2.053 0.424", "H -2.169 0.787 2.411", "H 1.736 1.498 3.784", "H 0.659 0.444 3.413", "H 1.754 4.704 0.271", "H 0.410 2.206 2.217", "H -2.750 -1.371 -1.666", "H 1.450 -0.019 0.394", "H 0.780 -1.126 1.366", "H -2.498 2.313 -2.339", "H -0.991 2.167 -2.014", "H -0.614 -1.512 3.091", "H 0.819 -1.945 3.463"], "saddle 2": ["N 3.131 1.938 0.511", "Si 1.600 0.694 0.517", "O 0.919 1.692 1.630", "Si -0.476 2.073 2.413", "O 1.377 1.035 -1.108", "Si 2.011 0.531 -2.554", "O 2.676 -0.476 0.972", "Si 2.579 -2.113 1.179", "O -1.420 -1.597 1.791", "O -2.435 0.529 -3.501", "P -2.099 0.382 -1.935", "O -3.418 0.393 -1.234", "O -1.306 1.726 -1.559", "O -1.165 -0.786 -1.726", "O -1.780 -3.095 -0.387", "O 0.229 -0.441 0.484", "O -3.549 -0.073 1.436", "H 3.897 1.640 -0.101", "H 2.858 2.879 0.212", "H -1.555 2.363 1.442", "H -0.207 3.280 3.229", "H -0.892 0.964 3.304", "H 3.351 1.139 -2.742", "H 1.091 0.982 -3.620", "H 2.137 -0.945 -2.565", "H 3.942 -2.571 1.536", "H 2.150 -2.785 -0.070", "H 1.647 -2.460 2.278", "H -1.601 -2.301 1.102", "H -2.240 -1.013 1.742", "H -1.650 0.493 -4.074", "H -3.525 0.103 0.458", "H -0.340 1.595 -1.422", "H -2.687 -3.389 -0.561", "H -1.647 -2.301 -0.962", "H -0.214 -0.585 -0.400", "H -0.545 -0.976 1.247", "H -4.376 -0.555 1.588", "H 3.532 2.032 1.449"], "intermediate 2": ["N 0.745 -2.524 0.353", "Si -0.482 -0.958 0.470", "O -0.652 -1.124 -1.173", "Si -1.828 -0.733 -2.258", "O -1.461 -1.847 1.465", "Si -2.467 -3.113 1.717", "O -1.504 0.462 0.540", "Si -2.765 0.794 1.543", "O 1.205 1.665 -2.639", "O 2.791 -0.038 -1.588", "P 3.806 0.360 -0.458", "O 5.219 0.097 -0.805", "O 3.577 1.887 -0.135", "O 3.379 -0.476 0.812", "O 1.358 2.509 1.111", "O 0.829 -0.188 1.161", "O -0.525 2.615 -0.774", "H 1.107 -2.815 1.266", "H 0.289 -3.341 -0.062", "H -1.824 0.709 -2.590", "H -3.164 -1.105 -1.729", "H -1.557 -1.512 -3.490", "H -1.712 -4.389 1.638", "H -3.542 -3.129 0.695", "H -3.063 -2.974 3.066", "H -3.908 -0.127 1.319", "H -2.368 0.721 2.972", "H -3.207 2.177 1.238", "H 0.558 2.048 -1.993", "H 1.689 2.423 -3.001", "H 2.171 0.683 -1.973", "H -1.212 3.254 -1.015", "H 2.723 2.139 0.345", "H 1.385 3.174 1.815", "H 0.665 2.796 0.464", "H 2.386 -0.428 1.002", "H 0.789 0.786 1.286", "H -0.988 1.844 -0.355", "H 1.559 -2.321 -0.236"], "saddle 3": ["N -2.525 -1.262 -2.890", "Si -1.820 -1.077 -1.160", "O -0.271 -1.092 -1.592", "Si 1.355 -1.315 -1.474", "O -2.470 -2.432 -0.556", "Si -2.296 -4.045 -0.249", "O -0.937 -0.928 1.004", "Si -1.869 -1.151 2.362", "O 3.114 2.596 -1.244", "O 0.510 2.816 -0.829", "P -0.010 2.333 0.596", "O -1.508 2.259 0.532", "O 0.368 3.481 1.628", "O 0.698 1.043 0.979", "O 3.358 1.189 1.080", "O -2.554 0.316 -0.841", "O 2.934 3.618 2.251", "H -2.227 -0.497 -3.507", "H -2.234 -2.136 -3.346", "H 1.730 -2.399 -2.413", "H 1.738 -1.705 -0.100", "H 2.036 -0.064 -1.867", "H -0.983 -4.296 0.388", "H -3.394 -4.454 0.653", "H -2.381 -4.792 -1.526", "H -3.203 -0.526 2.197", "H -2.041 -2.607 2.574", "H -1.175 -0.548 3.524", "H 3.375 2.028 -0.480", "H 3.255 2.044 -2.028", "H 1.501 2.733 -0.988", "H 3.251 2.732 1.953", "H 1.343 3.541 1.877", "H 3.828 0.378 1.321", "H 2.385 0.982 1.084", "H -0.254 -0.177 1.033", "H -2.151 1.036 -0.260", "H 3.073 3.633 3.210", "H -3.552 -1.259 -2.893"], "the products' complex": ["N 1.116 -0.045 -1.855", "Si -0.476 0.787 -1.671", "O -0.364 2.171 -2.468", "Si -0.300 3.819 -2.601", "O -0.597 0.975 -0.081", "Si -1.403 1.249 1.338", "O 2.787 1.058 0.128", "Si 2.461 2.523 0.825", "O 2.353 -1.260 1.363", "O -1.260 -2.152 1.328", "P -0.774 -2.760 -0.050", "O 0.632 -2.340 -0.385", "O -0.692 -4.351 0.169", "O -1.841 -2.432 -1.065", "O -4.338 -1.600 -0.217", "O -1.600 -0.153 -2.331", "O 0.499 -2.000 3.263", "H 1.864 0.436 -1.307", "H 1.035 -1.006 -1.435", "H 1.076 4.207 -2.979", "H -0.670 4.430 -1.304", "H -1.256 4.228 -3.654", "H -2.761 0.666 1.257", "H -0.633 0.644 2.440", "H -1.503 2.714 1.534", "H 1.502 2.373 1.946", "H 3.705 3.151 1.337", "H 1.880 3.389 -0.227", "H 2.680 0.219 0.662", "H 3.158 -1.801 1.391", "H -0.586 -2.145 2.081", "H 1.753 -1.708 0.704", "H 1.429 -0.139 -2.829", "H -4.157 -0.839 0.354", "H -3.445 -1.911 -0.493", "H 0.742 -2.860 3.638", "H -1.750 -1.050 -1.898", "H -1.547 -4.770 0.365", "H 1.280 -1.719 2.728"], "intermediate 3": ["N -2.958 -0.764 0.857", "Si -1.340 -0.209 -0.127", "O -2.354 0.213 -1.361", "Si -2.154 0.888 -2.855", "O -1.038 0.862 1.109", "Si -1.056 2.498 1.347", "O -0.791 -1.737 0.083", "Si 0.104 -3.027 -0.381", "O 2.334 -0.646 2.395", "O 2.200 -0.646 -0.152", "P 1.565 0.611 -0.851", "O 2.211 0.652 -2.285", "O 1.843 1.886 -0.131", "O 0.063 0.317 -1.088", "O 1.440 -1.157 -4.011", "O 2.978 2.018 2.319", "O -0.255 -0.727 3.321", "H -3.624 0.005 0.979", "H -2.735 -1.115 1.793", "H -3.513 1.035 -3.428", "H -1.517 2.222 -2.769", "H -1.356 0.008 -3.743", "H 0.027 2.852 2.288", "H -0.909 3.217 0.063", "H -2.361 2.866 1.952", "H 1.124 -3.331 0.648", "H 0.751 -2.807 -1.694", "H -0.812 -4.190 -0.502", "H 1.429 -0.709 2.789", "H 2.217 -0.657 0.880", "H -0.387 -0.276 4.168", "H 1.905 -0.058 -2.936", "H -3.459 -1.514 0.371", "H 0.527 -0.952 -4.273", "H 1.374 -2.013 -3.557", "H 3.927 2.178 2.209", "H 2.609 0.294 2.530", "H -0.610 -0.112 2.647", "H 2.604 2.025 1.400"], "held point 1": ["N 0.702 3.251 -0.725", "Si 0.211 1.511 -0.884", "O -0.102 1.252 -2.435", "Si -0.356 0.173 -3.668", "O -1.090 1.439 0.046", "Si -2.709 1.090 0.130", "O 1.497 0.743 -0.348", "Si 2.709 -0.381 -0.340", "O 0.905 -3.976 -2.323", "O -1.739 -2.561 1.542", "P -0.552 -2.257 0.504", "O -0.126 -3.770 0.160", "O 0.570 -1.572 1.245", "O -1.068 -1.599 -0.739", "O 0.464 0.522 2.832", "O 1.085 3.099 2.037", "O -1.829 -0.843 3.605", "H 0.887 3.409 0.300", "H -0.025 3.916 -1.020", "H -1.762 -0.282 -3.646", "H -0.072 0.891 -4.930", "H 0.567 -0.976 -3.519", "H -2.947 0.078 1.173", "H -3.396 2.350 0.502", "H -3.202 0.633 -1.187", "H 2.306 -1.623 -1.025", "H 3.173 -0.613 1.041", "H 3.827 0.228 -1.109", "H 0.842 -3.092 -2.720", "H 0.507 3.675 2.559", "H -1.781 -1.918 2.307", "H 0.268 -3.856 -0.751", "H 1.559 3.489 -1.241", "H 0.541 -0.230 2.170", "H 1.857 -4.165 -2.302", "H 1.121 0.319 3.516", "H 0.845 2.179 2.312", "H -1.067 -0.245 3.416", "H -2.616 -0.284 3.515"], "saddle 4": ["N 0.979 3.383 -1.330", "Si 0.712 1.775 -0.383", "O 0.609 0.808 -1.663", "Si -0.190 0.209 -2.976", "O -0.626 2.286 0.355", "Si -2.188 2.045 0.831", "O 2.132 1.859 0.384", "Si 3.393 0.935 0.930", "O 0.315 -4.081 -1.960", "O -0.526 -2.196 1.754", "P -0.220 -1.471 0.473", "O 0.998 -2.159 -0.286", "O 0.460 -0.050 0.851", "O -1.362 -1.219 -0.469", "O 0.366 0.727 3.284", "O -2.204 -3.091 -2.180", "O -1.555 -1.055 3.943", "H 1.118 4.180 -0.697", "H 0.182 3.627 -1.930", "H -1.643 0.461 -2.870", "H 0.331 0.931 -4.164", "H 0.107 -1.228 -3.125", "H -2.642 3.306 1.459", "H -3.022 1.744 -0.355", "H -2.277 0.940 1.807", "H 3.586 -0.234 0.045", "H 3.136 0.490 2.318", "H 4.595 1.798 0.900", "H -0.627 -3.823 -2.138", "H -2.875 -3.631 -1.738", "H -1.269 -1.522 3.111", "H 0.744 -2.890 -0.931", "H 1.807 3.345 -1.938", "H 0.436 0.207 1.846", "H 0.771 -3.988 -2.810", "H 1.177 0.503 3.765", "H -1.957 -2.385 -1.520", "H -0.345 0.151 3.672", "H -2.427 -0.685 3.737"], "saddle 5": ["N 0.944 3.217 -1.214", "Si 0.648 1.570 -0.227", "O 0.616 0.694 -1.594", "Si -0.143 0.196 -2.962", "O -0.714 2.218 0.397", "Si -2.277 2.010 0.865", "O 2.088 1.792 0.521", "Si 3.426 0.949 0.989", "O 0.324 -4.055 -1.928", "O -0.539 -2.143 1.774", "P -0.254 -1.442 0.477", "O 0.976 -2.124 -0.262", "O 0.392 0.004 0.853", "O -1.405 -1.226 -0.461", "O 0.381 0.643 3.190", "O -2.227 -3.141 -2.140", "O -1.531 -0.978 3.944", "H 1.072 4.016 -0.585", "H 0.159 3.456 -1.829", "H -1.593 0.481 -2.902", "H 0.439 0.955 -4.100", "H 0.106 -1.243 -3.180", "H -2.713 3.274 1.504", "H -3.121 1.737 -0.322", "H -2.404 0.900 1.834", "H 3.721 -0.123 0.010", "H 3.217 0.353 2.330", "H 4.554 1.905 1.046", "H -0.615 -3.805 -2.131", "H -1.975 -2.391 -1.534", "H -1.287 -1.484 3.120", "H 0.735 -2.862 -0.907", "H 1.782 3.170 -1.804", "H 0.410 0.267 1.977", "H 0.799 -3.966 -2.768", "H 1.200 0.381 3.641", "H -2.434 -2.723 -2.989", "H -0.362 0.103 3.609", "H -2.397 -0.584 3.756"], "saddle 6": ["N 1.715 -0.577 1.304", "Si 0.813 -0.275 -0.362", "O 2.101 -0.663 -1.331", "Si 3.375 0.115 -2.009", "O 0.036 -1.757 -0.131", "Si -0.414 -2.961 -1.169", "O 1.015 1.367 -0.144", "Si 0.259 2.729 0.358", "O -0.368 0.031 -1.753", "O -3.148 -1.164 1.351", "P -2.599 0.139 0.642", "O -3.643 1.210 1.229", "O -2.744 0.065 -0.859", "O -1.194 0.441 1.101", "O 0.064 2.089 -3.330", "O -0.243 -0.105 3.507", "O -1.119 -2.498 2.365", "H 2.544 0.020 1.384", "H 1.133 -0.377 2.133", "H 2.921 1.201 -2.915", "H 4.147 -0.878 -2.792", "H 4.250 0.703 -0.964", "H 0.562 -3.108 -2.274", "H -1.758 -2.707 -1.737", "H -0.456 -4.212 -0.375", "H 0.146 2.810 1.833", "H -1.069 2.927 -0.269", "H 1.131 3.850 -0.084", "H -1.362 0.050 -1.477", "H -0.194 0.840 -2.325", "H -2.422 -1.725 1.778", "H -3.601 2.072 0.782", "H 2.029 -1.548 1.392", "H 0.992 2.371 -3.292", "H -0.448 2.879 -3.094", "H -0.717 0.257 2.713", "H -0.359 0.540 4.220", "H -0.565 -2.315 1.577", "H -0.812 -1.833 3.017"], "saddle 7": ["N 0.997 2.347 -1.406", "Si 0.194 0.669 -0.837", "O 0.060 0.066 -2.403", "Si -1.116 0.192 -3.551", "O -1.225 1.560 -0.648", "Si -2.658 1.273 0.106", "O 1.716 0.134 -0.438", "Si 3.113 0.174 0.390", "O 1.480 -2.304 -2.508", "O -1.616 -2.586 1.216", "P -0.257 -2.057 0.616", "O -0.040 -3.079 -0.557", "O 0.849 -2.048 1.619", "O -0.577 -0.661 0.027", "O 0.293 -0.108 3.390", "O 0.607 1.855 1.468", "O -2.208 -1.266 3.404", "H 1.277 2.912 -0.598", "H 0.352 2.920 -1.956", "H -1.306 1.608 -3.951", "H -0.666 -0.595 -4.723", "H -2.405 -0.350 -3.059", "H -2.492 1.112 1.571", "H -3.503 2.470 -0.139", "H -3.363 0.088 -0.438", "H 3.937 -0.982 -0.044", "H 2.932 0.107 1.857", "H 3.857 1.424 0.075", "H 0.608 -2.806 -1.293", "H -0.084 2.516 1.620", "H -1.890 -2.105 2.066", "H 2.411 -2.204 -2.256", "H 1.837 2.199 -1.973", "H 0.631 -0.848 2.818", "H 1.127 -1.387 -2.570", "H 0.857 -0.091 4.177", "H 0.500 1.208 2.205", "H -1.361 -0.770 3.526", "H -2.868 -0.587 3.197"], "saddle 8": ["N -0.142 0.077 -2.390", "Si 0.362 1.093 -0.806", "O 1.020 2.352 -1.672", "Si 0.522 3.818 -2.203", "O -1.273 1.475 -0.690", "Si -2.702 1.169 0.030", "O 1.611 -0.054 -0.646", "Si 3.018 0.082 0.216", "O 1.716 -2.629 -1.810", "O -1.702 -3.283 1.511", "P -0.583 -2.562 0.662", "O -0.074 -3.721 -0.262", "O 0.625 -2.272 1.635", "O -1.062 -1.351 -0.046", "O 0.121 -0.043 2.881", "O 0.671 1.599 0.831", "O -2.278 -1.476 3.357", "H 0.649 -0.181 -2.985", "H -0.816 0.585 -2.967", "H 0.029 4.655 -1.078", "H 1.679 4.492 -2.839", "H -0.569 3.679 -3.203", "H -2.558 0.795 1.457", "H -3.494 2.428 -0.030", "H -3.475 0.124 -0.683", "H 3.931 -0.951 -0.331", "H 2.844 -0.173 1.663", "H 3.636 1.416 0.023", "H 1.468 -2.580 -2.746", "H 0.177 2.396 1.075", "H -2.030 -2.667 2.242", "H 0.616 -3.384 -0.929", "H -0.597 -0.787 -2.074", "H 0.513 -1.417 2.165", "H 1.689 -1.700 -1.485", "H 0.701 0.199 3.619", "H 0.318 0.606 2.147", "H -1.513 -0.866 3.252", "H -3.052 -0.946 3.111"], "saddle 9": ["N 1.115 2.342 -1.320", "Si 0.286 0.739 -0.532", "O 0.146 0.084 -2.168", "Si -0.994 0.379 -3.307", "O -1.267 1.529 -0.692", "Si -2.737 1.273 -0.036", "O 1.829 -0.006 -0.380", "Si 3.248 0.187 0.378", "O 1.322 -2.297 -2.324", "O -1.656 -2.632 1.337", "P -0.286 -2.082 0.785", "O 0.120 -3.150 -0.267", "O 0.736 -2.020 1.916", "O -0.561 -0.718 0.165", "O 0.511 0.046 3.132", "O 0.500 1.479 1.095", "O -2.254 -1.062 3.382", "H 1.618 2.904 -0.628", "H 0.418 2.958 -1.747", "H -1.064 1.816 -3.678", "H -0.589 -0.385 -4.517", "H -2.352 -0.079 -2.923", "H -2.696 1.322 1.452", "H -3.633 2.364 -0.502", "H -3.354 -0.018 -0.431", "H 4.218 -0.792 -0.181", "H 3.173 -0.037 1.845", "H 3.802 1.554 0.164", "H 0.983 -2.727 -3.125", "H -0.128 2.198 1.254", "H -1.973 -2.086 2.125", "H 0.628 -2.827 -1.116", "H 1.785 2.095 -2.052", "H 0.677 -0.997 2.601", "H 0.951 -1.367 -2.338", "H 1.265 0.255 3.708", "H 0.528 0.712 2.305", "H -1.418 -0.571 3.503", "H -2.897 -0.386 3.112"]}, "notes_on_the_results": {"doubts": ["For saddle 8: the surface is so flat that the vibrations don't confirm it as a saddle.", "By ωB97M-V, the way into intermediate 3 is within 4 kJ/mol of the highest top still to be crossed, so it's uncertain whether that minimum is reached. With it the barrier is 47 kJ/mol."]}, "run_times": ["search by a learned potential (OrbMol-v2) plus a model of solvation (39 atoms): 1,370 s on 32 vCPUs (Intel Xeon).", "convergence of saddles, with the descents to their ends, by B3LYP-D4 in C-PCM water, in PySCF, 10 runs (39 atoms): 1,184 to 2,885 s each on 16 vCPUs (AMD EPYC, Intel Xeon).", "relaxation of the lowest candidates by B3LYP-D4 in C-PCM water, in PySCF, 5 runs (39 atoms): 988 to 1,286 s each on 16 vCPUs (AMD EPYC, Intel Xeon).", "vibrations by B3LYP-D4 in C-PCM water, in PySCF, 30 runs (39 atoms): 1,013 to 2,015 s each on 32 vCPUs (AMD EPYC, Intel Xeon).", "def2-TZVPD single points in PySCF, in four functionals in SMD water, and in ωB97M-V also in C-PCM and a vacuum, 17 runs (39 atoms): 747 to 1,457 s each on 16 vCPUs (AMD EPYC, Intel Xeon).", "search by a learned potential (OrbMol-v2) plus a model of solvation, 4 runs (16 to 20 atoms): 152 to 636 s each on 16 vCPUs (AMD EPYC, Intel Xeon).", "relaxation of the lowest candidates by B3LYP-D4 in C-PCM water, in PySCF, 3 runs (19 to 20 atoms): 146 to 210 s each on 8 vCPUs (AMD EPYC).", "vibrations by B3LYP-D4 in C-PCM water, in PySCF, 4 runs (16 to 20 atoms): 193 to 356 s each on 16 vCPUs (AMD EPYC, Intel Xeon).", "def2-TZVPD single points in PySCF, in four functionals in SMD water, and in ωB97M-V also in C-PCM and a vacuum, 6 runs (3 to 20 atoms): 18 to 464 s each on 4 vCPUs (AMD EPYC, Intel Xeon).", "search by a learned potential (OrbMol-v2) plus a model of solvation, 2 runs (3 to 6 atoms): 10 to 18 s each on 4 vCPUs (AMD EPYC).", "relaxation of the lowest candidates by B3LYP-D4 in C-PCM water, in PySCF, 3 runs (3 to 16 atoms): 17 to 259 s each on 4 vCPUs (AMD EPYC).", "vibrations by B3LYP-D4 in C-PCM water, in PySCF, 2 runs (3 to 6 atoms): 7 to 21 s each on 4 vCPUs (AMD EPYC)."]}